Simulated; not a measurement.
{"title": "Dissociative adsorption, on bare α-Al₂O₃(0001): SiMe₂(NMe₂)₂ dissociates at its bond to NMe₂", "sort": "dissociative adsorption", "process": "Steps of this sort occur in an inhibitor's adsorption for area-selective deposition. These molecules and this surface are one of many combinations that were calculated for comparison, and need not be a working process.", "equation": "SiMe₂(NMe₂)₂ → SiMe₂(NMe₂)* + NMe₂*", "notation": "A star marks what is bound to the surface. Me is methyl and NMe₂ is dimethylamido.", "surface": "bare α-Al₂O₃(0001)", "molecules": ["SiMe₂(NMe₂)₂, bis(dimethylamino)dimethylsilane"], "series": [{"series": "on several surfaces: SiMe₂(NMe₂)₂ dissociates at its bond to NMe₂", "what_changes": "the surface", "here": "bare α-Al₂O₃(0001)"}, {"series": "on bare α-Al₂O₃(0001): a precursor of Si dissociates at its bond to NMe₂", "what_changes": "the rest of the precursor", "here": "SiMe₂(NMe₂)₂"}], "method": {"slab": "The slab was cut from the bulk crystal, with 4 Al–O₃–Al layers, of which the lowest is held. Its back is bare and relaxed. The cell has r²SCAN+rVV10's own lattice constants. For this record DFT relaxed all but the 35 held atoms of the slab's 140 (Al₅₆O₈₄), in a periodic cell of 12.58 by 12.58 Å at 120° (1.37 nm²) that is 25 Å high.", "dft": "Plane-wave PAW DFT in our DFT code, with a cutoff of 540 eV (around which the plane waves fade out), the Γ point alone, Gaussian smearing of 0.01 eV and a dipole correction. Each gas is one molecule in a box, at the same cutoff. Structures were converged on r²SCAN+rVV10's own forces, to 0.03 eV/Å unless a doubt says otherwise, by our optimiser, in which a learned potential only chooses the next point. Each energy is then a single point with a search for lower electronic states, magnetic ones included. The values in HSE06-D3(BJ), rev-vdW-DF2, RPBE and ωB97M-V are such single points on r²SCAN+rVV10's structures, and not those methods' own minima or saddles. RPBE has no dispersion term, so can put a state that dispersion binds, as it does a large adsorbed molecule, far too high.", "search": "Paths were searched with the potential PET-MAD (PET-MAD-S 1.6, learned from r²SCAN without spin), with D3(BJ) added. From 6 choices of reacting atoms it relaxed 283 poses with the bonds half made, tried to climb from 33 of them to saddles, and drove the bonds from 20 other starts, and found 20 paths, repeats included. The choices were of these sorts: with the molecule's Si brought to an O atom bonded to three Al, and its N to an Al atom bonded to three O, across the bond between those; with the molecule's Si brought to an O atom bonded to three Al, and its N to an Al atom bonded to three O. A second learned potential made 177 further searches for saddles and relaxed 200 poses of the adsorbed gas. 4 of the lowest paths were then tried in DFT. The record gives one that runs downhill from the gas if there is one, and otherwise the lowest, preferring those without side reactions. Each saddle has a negative curvature in DFT, and was followed down on both sides. A lower path, or another reaction altogether, may exist. Any barrier between the gas and the path's start wasn't searched for in DFT.", "zero_point_terms": "They are harmonic, from the vibrations of 13 atoms at and around the reacting bonds, with all the others held. Each is for r²SCAN+rVV10's own states, and needn't suit a method whose value is between others. None is given for a value whose free molecule isn't wholly among those atoms.", "warnings": "The optimiser's points go through the program's interface for dynamics, which can warn of a trajectory's energy whenever the search jumps to an unrelated structure. A real change of electronic state at a given structure shows against its single point, and is then listed as a doubt."}, "known_errors": ["This sort of step missed our check against measurements. Against 2 measured activation energies of water's and methanol's sticking on Si(001), with zero-point terms added, r²SCAN+rVV10 was off by 0.45 eV on average (123% of their mean size), and too low in each. On the same structures the error was 0.27 eV (74%) in HSE06-D3(BJ), 0.33 eV (92%) in rev-vdW-DF2, 0.15 eV (40%) in RPBE. An apparent activation energy of sticking is only a rough measure of the saddle's energy from the gas. No precursor was checked.", "In 97 random steps of this kind, searched with one potential, a second search with twice the tries found a path more than 0.1 eV lower, or one with no barrier, in 16, where barriers averaged 0.9 eV. Three slower ones hadn't ended, and neither search can find a mechanism that wasn't among its routes.", "On our structures, mostly of non-metals, VASP's single points repeated 133 of r²SCAN+rVV10's barriers to 0.008 eV on average (1% of their mean size), and 159 reaction energies to 0.012 eV (1%). A finer k-mesh moved such values by under 0.01 eV on average (under 1%), and by 0.17 eV at most.", "Energies are electronic ones, extrapolated to no smearing, with no zero-point, thermal or entropy terms and no spin–orbit coupling. They hold for this slab and coverage, and the slab's size wasn't varied for this case."], "reacting_bonds": {"site_and_mechanism": "with the molecule's Si brought to an O atom bonded to three Al, and its N to an Al atom bonded to three O, across the bond between those", "bonds_to_form": ["Si141–O125", "N160–Al138"], "bonds_to_break": ["Si141–N160"], "bonds_free_to_break_or_stay": ["O125–Al138"]}, "outcome": "One saddle was found on the path.", "values": [{"quantity": "barrier", "definition": "The energy of the saddle less that of the path's start.", "eV": {"r²SCAN+rVV10": 0.47, "HSE06-D3(BJ)": 0.53, "rev-vdW-DF2": 0.42, "RPBE": 0.61, "ωB97M-V": 0.47}, "agreement": "The slab's 4 methods with dispersion span 0.11 eV, or 23% of r²SCAN+rVV10's value.", "zero_point_term_to_add_eV": {"r²SCAN+rVV10": -0.03}}, {"quantity": "saddle's energy from the gas", "definition": "The energy of the saddle less that of the reactants apart. It's negative where the saddle lies below the gas's level.", "eV": {"r²SCAN+rVV10": -2.03, "HSE06-D3(BJ)": -2.2, "rev-vdW-DF2": -1.8, "RPBE": 0.15, "ωB97M-V": -2.13}, "agreement": "The slab's 4 methods with dispersion agree on the sign, and span 0.40 eV, or 20% of r²SCAN+rVV10's value. RPBE, without dispersion, has the opposite sign to r²SCAN+rVV10."}, {"quantity": "reverse barrier", "definition": "The energy of the saddle less that of the path's end.", "eV": {"r²SCAN+rVV10": 0.59, "HSE06-D3(BJ)": 0.61, "rev-vdW-DF2": 0.6, "RPBE": 0.83, "ωB97M-V": 0.61}, "agreement": "The slab's 4 methods with dispersion span 0.02 eV, or 3% of r²SCAN+rVV10's value.", "zero_point_term_to_add_eV": {"r²SCAN+rVV10": -0.02}}, {"quantity": "adsorption energy", "definition": "The energy of the path's start less that of the reactants apart. It's negative where the gas binds, before it reacts. Only places near the reacting sites were searched.", "eV": {"r²SCAN+rVV10": -2.51, "HSE06-D3(BJ)": -2.74, "rev-vdW-DF2": -2.22, "RPBE": -0.46, "ωB97M-V": -2.6}, "agreement": "The slab's 4 methods with dispersion agree on the sign, and span 0.52 eV, or 21% of r²SCAN+rVV10's value. RPBE, without dispersion, has the same sign as r²SCAN+rVV10."}, {"quantity": "reaction energy", "definition": "The energy of the path's end less that of the reactants apart. It's negative where the step releases energy. The product is the minimum in which this path ends, and may not be the lowest.", "eV": {"r²SCAN+rVV10": -2.62, "HSE06-D3(BJ)": -2.81, "rev-vdW-DF2": -2.4, "RPBE": -0.68, "ωB97M-V": -2.74}, "agreement": "The slab's 4 methods with dispersion agree on the sign, and span 0.41 eV, or 16% of r²SCAN+rVV10's value. RPBE, without dispersion, has the same sign as r²SCAN+rVV10."}, {"quantity": "reaction energy to the lowest product found", "definition": "The same equation's energy, to the lowest product of a separate search over sites and conformers, which a learned potential proposed and DFT relaxed. No path to that product was calculated. This case's series take this value. Its route or site, before it relaxed: with the molecule's Si brought to an O atom bonded to three Al, and its N to an Al atom bonded to three O. In it O125 is bonded to Si141, Al138, Al111 and Al104; Al134 is bonded to O121, O113, O132 and N160; Si141 is bonded to O125, C146, C142 and N151; N160 is bonded to C161, C159 and Al134. The surface has also rebuilt (O82–Al138, O89–Al138 and O97–Al138 formed), which the value includes.", "eV": {"r²SCAN+rVV10": -3.01, "HSE06-D3(BJ)": -3.28, "rev-vdW-DF2": -2.72, "RPBE": -0.96, "ωB97M-V": -3.09}, "agreement": "The slab's 4 methods with dispersion agree on the sign, and span 0.56 eV, or 19% of r²SCAN+rVV10's value. RPBE, without dispersion, has the same sign as r²SCAN+rVV10."}], "notes": ["No rate is given, since the barrier or the vibrations that were calculated don't support one."], "states": {"about": "All of these are r²SCAN+rVV10's, unless a key names another method. An atom's number is its place in the cell, and a bonded neighbour is any atom within about 1.3 times the sum of the covalent radii, which at a saddle can be a mere contact. Energies count from the surface before the step, with any arriving gas far away. An imaginary wavenumber is from DFT's curvature along a direction that the optimiser's model gave, so its size is a lower limit. A slab's gap and edges are those of the whole thin slab at its k-points, surface states and underside included, so they aren't the material's own. Where a molecule has no bound empty level, its LUMO is a state of its box. The dipole is the whole cell's, and is positive where its positive end is on top.", "in_order": [{"state": "the surface before the step", "is": "a minimum", "lengths_Å": {"O125–Al138": 1.69}, "bonded_neighbours_Å": {"O125": "Al138 1.69, Al111 1.80, Al104 1.89", "Al138": "O129 1.69, O125 1.69, O117 1.69"}, "bader_charges_e": {"O125": -1.71, "Al138": 2.55}, "gap_eV": {"r²SCAN+rVV10": 5.37, "HSE06-D3(BJ)": 6.18}, "band_edges_from_the_vacuum_eV": {"r²SCAN+rVV10": {"highest_filled": -6.65, "lowest_empty": -1.29}, "HSE06-D3(BJ)": {"highest_filled": -7.37, "lowest_empty": -1.19}}, "dipole_e_Å": 0.01}, {"state": "the arriving gas", "is": "a molecule of SiC₆H₁₈N₂", "lengths_Å": {"Si141–N160": 1.72}, "bonded_neighbours_Å": {"Si141": "N151 1.72, N160 1.72, C142 1.87, C146 1.87", "N160": "C159 1.45, C161 1.45, Si141 1.72"}, "bader_charges_e": {"Si141": 3.08, "N160": -1.53}, "homo_lumo_gap_eV": {"r²SCAN+rVV10": 4.71, "HSE06-D3(BJ)": 5.07}}, {"state": "the path's start", "is": "a minimum", "energy_eV": -2.51, "lengths_Å": {"Si141–O125": 3.16, "N160–Al138": 2.03, "Si141–N160": 1.87, "O125–Al138": 1.71}, "bonded_neighbours_Å": {"O125": "Al138 1.71, Al111 1.77, Al104 1.85", "Al138": "O125 1.71, O129 1.72, O117 1.73, N160 2.03", "Si141": "C142 1.85, C146 1.88, N151 1.86, N160 1.87", "N160": "C159 1.50, C161 1.50, Si141 1.87, Al138 2.03"}, "bader_charges_e": {"O125": -1.71, "Al138": 2.56, "Si141": 2.99, "N160": -1.55, "sum over the atoms from the gas": 0.03}, "gap_eV": {"r²SCAN+rVV10": 5.05, "HSE06-D3(BJ)": 5.65}, "dipole_e_Å": 0.84, "other_bonds_since_the_reactants": "Al139–N151 formed"}, {"state": "the saddle", "is": "a saddle", "energy_eV": -2.03, "lengths_Å": {"Si141–O125": 2.21, "N160–Al138": 1.91, "Si141–N160": 1.95, "O125–Al138": 1.78}, "angles_deg": {"N160–Si141–O125": 76, "Al138–O125–Si141": 95, "Si141–N160–Al138": 100, "O125–Al138–N160": 88}, "imaginary_wavenumber_per_cm": 163, "bonded_neighbours_Å": {"O125": "Al138 1.78, Al111 1.88, Al104 2.23, Si141 2.21", "Al138": "O129 1.72, O117 1.72, O125 1.78, N160 1.91", "Si141": "C142 1.87, C146 1.91, N160 1.95, N151 1.95, O125 2.21", "N160": "C159 1.48, C161 1.49, Al138 1.91, Si141 1.95"}, "bader_charges_e": {"O125": -1.67, "Al138": 2.56, "Si141": 2.95, "N160": -1.54, "sum over the atoms from the gas": -0.03}, "gap_eV": {"r²SCAN+rVV10": 4.87, "HSE06-D3(BJ)": 5.87}, "dipole_e_Å": 0.54, "other_bonds_since_the_reactants": "Al139–N151 formed"}, {"state": "the path's end", "is": "a minimum", "energy_eV": -2.62, "lengths_Å": {"Si141–O125": 1.69, "N160–Al138": 1.81, "Si141–N160": 3.27, "O125–Al138": 1.91}, "bonded_neighbours_Å": {"O125": "Si141 1.69, Al138 1.91, Al111 2.06", "Al138": "O129 1.72, O117 1.73, O125 1.91, N160 1.81", "Si141": "O125 1.69, C142 1.86, C146 1.86, N151 1.88", "N160": "C161 1.44, C159 1.44, Al138 1.81"}, "bader_charges_e": {"O125": -1.71, "Al138": 2.56, "Si141": 3.06, "N160": -1.44, "sum over the atoms from the gas": 0.0}, "gap_eV": {"r²SCAN+rVV10": 3.14, "HSE06-D3(BJ)": 3.88}, "dipole_e_Å": 0.22, "other_bonds_since_the_reactants": "Al139–N151 formed, and Al104–O125 parted"}]}, "structures": {"about": "Positions in Å of the reacting groups and the atoms that hold them, with the vacuum along +z. The slab is periodic in its plane, so two bonded atoms may be printed a cell apart. The minima and saddles are r²SCAN+rVV10's.", "the path's start": "Al104 10.76 2.08 11.43; Al111 8.09 1.56 11.70; O117 11.39 -1.08 12.64; O125 9.60 1.18 12.56; O129 8.62 -1.53 12.64; Al138 9.85 -0.42 13.11; Al139 9.01 4.02 13.09; Si141 8.86 1.64 15.59; C142 7.05 1.35 15.36; H143 6.83 0.34 15.00; H144 6.54 1.51 16.31; H145 6.64 2.03 14.62; C146 9.23 1.72 17.43; H147 8.67 2.54 17.89; H148 10.28 1.84 17.69; H149 8.87 0.81 17.91; C150 8.19 4.27 15.65; N151 9.21 3.37 15.02; C152 10.57 3.84 15.43; H153 8.42 5.30 15.37; H154 7.20 4.03 15.28; H155 8.21 4.21 16.75; H156 10.73 4.86 15.07; H157 11.33 3.21 14.95; H158 10.68 3.82 16.52; C159 9.33 -1.06 15.78; N160 9.84 0.14 15.06; C161 11.29 0.30 15.39; H162 8.27 -1.20 15.57; H163 9.50 -0.99 16.86; H164 9.86 -1.94 15.41; H165 11.72 1.07 14.75; H166 11.81 -0.64 15.15; H167 11.44 0.53 16.45", "the saddle": "Al104 10.80 2.12 11.41; Al111 8.08 1.56 11.77; O117 11.39 -1.09 12.56; O125 9.49 1.21 12.96; O129 8.59 -1.55 12.61; Al138 9.87 -0.53 13.13; Al139 9.00 4.07 13.05; Si141 9.20 1.53 15.14; C142 7.38 1.19 15.33; H143 7.09 0.21 14.95; H144 7.12 1.26 16.39; H145 6.80 1.94 14.78; C146 9.91 1.73 16.90; H147 9.43 2.54 17.44; H148 10.99 1.92 16.94; H149 9.73 0.81 17.46; C150 8.13 4.12 15.61; N151 9.24 3.46 14.86; C152 10.53 4.07 15.31; H153 8.31 5.20 15.60; H154 7.18 3.94 15.10; H155 8.06 3.79 16.64; H156 10.61 5.09 14.90; H157 11.36 3.50 14.91; H158 10.59 4.12 16.40; C159 9.25 -1.30 15.76; N160 9.98 -0.26 15.01; C161 11.42 -0.31 15.41; H162 8.25 -1.42 15.36; H163 9.20 -1.08 16.83; H164 9.78 -2.25 15.63; H165 11.97 0.48 14.91; H166 11.84 -1.27 15.09; H167 11.52 -0.22 16.49", "the path's end": "Al104 10.87 2.15 11.29; Al111 8.09 1.52 11.80; O117 11.36 -1.07 12.57; O125 9.43 1.05 13.30; O129 8.57 -1.57 12.57; Al138 9.87 -0.80 13.41; Al139 8.99 4.13 13.00; Si141 9.32 1.77 14.83; C142 7.80 1.15 15.69; H143 7.77 0.06 15.63; H144 7.82 1.43 16.75; H145 6.89 1.54 15.25; C146 10.89 1.49 15.79; H147 11.05 2.25 16.56; H148 11.76 1.46 15.13; H149 10.81 0.52 16.28; C150 7.87 4.12 15.50; N151 9.12 3.64 14.85; C152 10.27 4.40 15.41; H153 7.84 5.21 15.42; H154 7.00 3.72 14.99; H155 7.84 3.85 16.56; H156 10.14 5.46 15.17; H157 11.20 4.06 14.96; H158 10.32 4.29 16.50; C159 8.88 -2.25 15.62; N160 9.95 -1.43 15.11; C161 11.22 -1.85 15.66; H162 7.93 -2.00 15.13; H163 8.74 -2.12 16.71; H164 9.06 -3.33 15.44; H165 12.04 -1.26 15.24; H166 11.44 -2.91 15.43; H167 11.25 -1.74 16.76"}, "run_times": ["search for the step's paths with the learned potential PET-MAD and D3(BJ) (167 atoms): 6,412 s on 16 vCPUs (AMD EPYC).", "first guesses at the step's saddles with the learned potential PET-MAD and D3(BJ) (167 atoms): 935 s on 16 vCPUs (AMD EPYC).", "searches for saddles and their ends with a learned potential, and not DFT, 3 runs (167 atoms): 41 to 197 s each on one shared H100.", "turning groups about their bonds, with no energies: 3 s on 4 vCPUs (AMD EPYC).", "relaxations with a learned potential, and not DFT, 2 runs (167 atoms): 50 to 90 s each on one shared H100.", "checks of the proposed structures with the learned potential PET-MAD and D3(BJ), 2 runs (167 atoms): 21 to 943 s each on 8 vCPUs (AMD EPYC, Intel Xeon).", "r²SCAN+rVV10 relaxation in our DFT code, with the learned potential PET-MAD choosing the steps, 8 runs (140 to 167 atoms): 44 to 87 s each on 16 vCPUs (AMD EPYC, Intel Xeon).", "r²SCAN+rVV10 single point in our DFT code, with a search for lower electronic states, 11 runs (140 to 167 atoms): 43 to 108 s each on 16 vCPUs (AMD EPYC, Intel Xeon).", "r²SCAN+rVV10 relaxation of a molecule in our DFT code, with the learned potential PET-MAD choosing the steps (27 atoms): 38 s on 8 vCPUs (AMD EPYC).", "r²SCAN+rVV10 single point of a molecule in our DFT code, with a search for lower electronic states (27 atoms): 40 s on 8 vCPUs (AMD EPYC).", "r²SCAN+rVV10 search for saddles and their ends in our DFT code, with the learned potential PET-MAD choosing the steps (167 atoms): 1,146 s on 16 vCPUs (AMD EPYC).", "search for the lowest product with the learned potential PET-MAD and D3(BJ) (167 atoms): 513 s on 16 vCPUs (Intel Xeon).", "rev-vdW-DF2 single point in our DFT code, with a search for lower electronic states, 2 runs (140 to 167 atoms): 53 to 67 s each on 16 vCPUs (AMD EPYC).", "RPBE single point in our DFT code, with a search for lower electronic states, 2 runs (140 to 167 atoms): 35 to 39 s each on 16 vCPUs (AMD EPYC).", "HSE06-D3(BJ) single point in our DFT code, with a search for lower electronic states, 2 runs (140 to 167 atoms): 16 to 18 s each on one H200.", "ωB97M-V single point in our DFT code, with a search for lower electronic states, 2 runs (140 to 167 atoms): 21 to 25 s each on one H200.", "rev-vdW-DF2 single point of a molecule in our DFT code, with a search for lower electronic states (27 atoms): 29 s on 8 vCPUs (AMD EPYC).", "RPBE single point of a molecule in our DFT code, with a search for lower electronic states (27 atoms): 18 s on 8 vCPUs (AMD EPYC).", "HSE06-D3(BJ) single point of a molecule in our DFT code, with a search for lower electronic states (27 atoms): 12 s on one H200.", "ωB97M-V single point of a molecule in our DFT code, with a search for lower electronic states (27 atoms): 15 s on one H200.", "rev-vdW-DF2 single points on 3 structures in our DFT code, with a search for lower electronic states (167 atoms): 212 s on 16 vCPUs (AMD EPYC).", "RPBE single points on 3 structures in our DFT code, with a search for lower electronic states (167 atoms): 88 s on 16 vCPUs (AMD EPYC).", "HSE06-D3(BJ) single points on 3 structures in our DFT code, with a search for lower electronic states (167 atoms): 49 s on one H200.", "ωB97M-V single points on 3 structures in our DFT code, with a search for lower electronic states (167 atoms): 72 s on one H200.", "r²SCAN+rVV10 force constants by finite differences in our DFT code, 4 runs (140 to 167 atoms): 352 to 1,184 s each on 16 vCPUs (AMD EPYC, Intel Xeon).", "r²SCAN+rVV10 force constants by finite differences in our DFT code (27 atoms): 338 s on 8 vCPUs (AMD EPYC)."]}